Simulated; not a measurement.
{"what": "the O 1s XPS line, atom by atom", "series": ["the O 1s line in this stack, by the atom's bonds and depth, with typical atoms of the commonest and the most unlike bondings", "the core lines of amorphous Al₂O₃ between electrodes, by the electrode", "the O 1s line of O in each bonding at an interface, from that of the amorphous Al₂O₃ there, by the stack"], "stack": "amorphous Al₂O₃ between TiN(001) electrodes", "model": "The clean cell has 300 atoms and an area of 116 Å², with sides of 10.8 and 10.8 Å. It repeats the electrode and the oxide with no vacuum, so it's a shorted capacitor with two interfaces, whose outer planes of metal are 17.5 Å apart. The electrode is 5 atomic planes of rock-salt TiN(001). It has r²SCAN's lattice. The oxide has its exact formula, with no further oxygen for the electrode. So thin a glass lies partly in layers along the electrodes. In r²SCAN this glass's bands lie about 0.6 eV lower in its middle than near its faces, which a charged defect feels. The learned potential PET-MAD melted the oxide and cooled it over 19 ps to its bulk's density, with springs that kept the electrode whole and the layers from mixing. r²SCAN took one of 3 such stacks, in which less space charge was frozen than in the lowest, tried 14 local disturbances on it (none of the last round lowered it by over 0.06 eV), and relaxed its atoms and period. It is one model, and a real interface has many structures. A barrier comes from a straight line through the oxide's inner potentials, extended towards the metal, though in a glass they can bend. ", "method": "XPS binding energies by ΔSCF in VASP 6.6.1, with plane waves to 420 eV and PAW potentials, in the meta-GGA r²SCAN, the meta-GGA LAK and the GGA PBEsol, each self-consistent. A binding energy is the total energy with one core electron taken from one atom, less the ground state's, with the atoms held. The valence electrons relax about the hole. The hole is spherical and has no spin, and the other core electrons are frozen, so there are no multiplets, spin–orbit splittings, satellites or widths. The structures were relaxed beforehand in our DFT code's r²SCAN. The runs have the one k-point (¼, ¼, 0), 0.2 eV of Gaussian smearing and no spin. The electron goes to the Fermi level, so the cell stays neutral. The hole's periodic images are removed by this study's own model of a Gaussian charge between grounded plates, with the oxide's calculated optical permittivity. The metal's electrons screen the hole, partly on its own atom, whose gain is counted in the bands within about 1 eV of the Fermi level. Holes are made only in the metal and within about 5.5 Å of it, since in so small a cell a further one and its images can pull the oxide's conduction band down to the Fermi level. The PAW files are Al_GW, N, O and Ti_sv. Where mixing didn't settle, a run went on by direct minimisation, and any error from FEXCP is that first try's.", "known_errors": "Against measurements, this study's HSE06 values (r²SCAN's at metals) were off on average by 0.32 eV (28.4%) in 55 shifts of atoms at interfaces or defects (with the right sign in 50 of the 51 of 0.3 eV or more), 0.33 eV (12.1%) in 16 shifts between layers (with the right sign in 16 of the 16 of 0.3 eV or more) and 0.42 eV (42% of a typical shift of 1 eV) in 38 lines counted from another element's or from a metal's Fermi level. Our marks are 25% with nine right signs in ten for each of the first two groups, and 0.5 eV for the third. By those, the first misses. Without GeO₂'s values, whose miss led us to change Ge's PAW file, the first group was 0.29 eV (26.6%) off, and the first misses. 49 more measured values have no calculated one. A measured peak's assignment to a bonding is itself often inferred, and some were measured on another shell, as Ga's and Ge's 3d. Of the shifts in the first two groups, O's 12 were 0.50 eV (32.1%) off. As a test of the frozen core, HSE06's shifts between gas molecules were set against all-electron ΔSCF in PySCF: O 1s was, on average over 15 shifts, 0.02 eV (1%) off. The oxide's binding energies include this model's interface dipole, and are probably too high: against 18 measurements, such stacks' barriers for electrons in our DFT code's HSE06 were 0.8 eV off on average (25%) with oxidised interfaces and 1.3 eV (42%) with stoichiometric ones, mostly too low. In r²SCAN, in two stacks on Ru, a 4 × 4 mesh of k-points lowered the metal's line by 0.12 to 0.13 eV, which can be most of a metal atom's shift, and six of the oxide's by up to 0.06 eV (6% of a shift of 1 eV). In four stacks, twice the area moved eight of the oxide's lines by −0.07 to +0.12 eV. It raised most those whose hole draws part of an electron into the oxide, as happens where the barrier is low. ", "notes": ["No value is given where the hole and its periodic images pull an empty level of the oxide down to the Fermi level, and so draw electrons from the metal, which sudden photoemission need not do. That is so in r²SCAN, LAK and PBEsol for O131."], "conventions": "A shift is positive where the binding energy is higher, and counts from a layer's mean line in the clean stack: O 1s from that of the amorphous Al₂O₃. A mean line is that of the layer's regular inner atoms, with their mean initial state and the mean screening of up to three of them. In the oxide they are those 3 to 5.5 Å from the metal, which screens them more than it would a thick film, and so unevenly that this zero is uncertain by a few tenths of an eV. A shift's initial-state part is that of the core's Kohn–Sham level in the ground state, and its final-state part is the rest, which comes from how the hole is screened. Each binding energy is calculated as a difference from the same line in a gas, and put on an absolute scale by the measured O 1s at 539.9 eV in H₂O (as given in Huang, J. Chem. Theory Comput., 20, 7990, 2024). A shift uses no measured value. Bader charges are our DFT code's, in r²SCAN, without the hole. Atoms keep their numbers in the clean stack. A depth counts from the plane that divides two layers, which an interface's own atoms can lie on either side of.", "mean_lines": [{"line": "O 1s", "layer": "amorphous Al₂O₃", "inner_atoms": 29, "of_which_a_hole_counts_in_the_mean": 2, "shift_eV": "the zero", "O 1s binding energy from the Fermi level, eV": {"r²SCAN": 532.75, "LAK": 532.85, "PBEsol": 532.59}, "standard_deviation_of_their_initial_state_shifts_in_PBEsol_eV": 0.36, "part of the line that is screening by the other layers, in the continuum model, eV": -0.51}], "atoms_with_a_hole": [{"atom": "O162", "place": "3.9 Å into the amorphous Al₂O₃ from the electrode's outer plane at interface 1", "bonds_angstrom": {"Al171": 1.891, "Al273": 1.95, "Al204": 1.957, "Al202": 2.034}, "bader_charge": -1.73, "O 1s shift, eV": {"r²SCAN": 0.12, "LAK": 0.1, "PBEsol": 0.11}, "parts_of_PBEsol's_shift_eV": {"initial_state": 0.44, "final_state": -0.33}, "O 1s binding energy from the Fermi level, eV": {"r²SCAN": 532.87, "LAK": 532.95, "PBEsol": 532.69}, "its_gain_of_electrons_with_the_hole_in_r²SCAN": 0.0}, {"atom": "O131", "place": "5.4 Å into the amorphous Al₂O₃ from the electrode's outer plane at interface 1", "bonds_angstrom": {"Al175": 1.755, "Al240": 1.792, "Al269": 1.897}, "bond_angles_degrees": [92, 119, 133], "bader_charge": -1.73}, {"atom": "O186", "place": "4.1 Å into the amorphous Al₂O₃ from the electrode's outer plane at interface 2", "bonds_angstrom": {"Al243": 1.761, "Al239": 1.847, "Al261": 1.923}, "bond_angles_degrees": [95, 123, 141], "bader_charge": -1.72, "O 1s shift, eV": {"r²SCAN": -0.48, "LAK": -0.49, "PBEsol": -0.46}, "parts_of_PBEsol's_shift_eV": {"initial_state": -0.33, "final_state": -0.13}, "O 1s binding energy from the Fermi level, eV": {"r²SCAN": 532.27, "LAK": 532.37, "PBEsol": 532.13}, "its_gain_of_electrons_with_the_hole_in_r²SCAN": 0.0}, {"atom": "O205", "place": "3.9 Å into the amorphous Al₂O₃ from the electrode's outer plane at interface 2", "bonds_angstrom": {"Al242": 1.737, "Al261": 1.795, "Al224": 1.819}, "bond_angles_degrees": [110, 120, 130], "bader_charge": -1.73, "O 1s shift, eV": {"r²SCAN": 0.01, "LAK": 0.02, "PBEsol": 0.0}, "parts_of_PBEsol's_shift_eV": {"initial_state": -0.12, "final_state": 0.12}, "O 1s binding energy from the Fermi level, eV": {"r²SCAN": 532.76, "LAK": 532.87, "PBEsol": 532.59}, "its_gain_of_electrons_with_the_hole_in_r²SCAN": 0.0}, {"atom": "O279", "place": "2.1 Å into the amorphous Al₂O₃ from the electrode's outer plane at interface 2", "bonds_angstrom": {"Al231": 1.762, "Al135": 1.791, "Ti20": 2.181}, "bond_angles_degrees": [96, 113, 130], "bader_charge": -1.64, "O 1s shift, eV": {"r²SCAN": -1.56, "LAK": -1.57, "PBEsol": -1.44}, "parts_of_PBEsol's_shift_eV": {"initial_state": -0.8, "final_state": -0.64}, "O 1s binding energy from the Fermi level, eV": {"r²SCAN": 531.19, "LAK": 531.28, "PBEsol": 531.14}, "its_gain_of_electrons_with_the_hole_in_r²SCAN": -0.01}, {"atom": "O222", "place": "2.0 Å into the amorphous Al₂O₃ from the electrode's outer plane at interface 2", "bonds_angstrom": {"Al267": 1.797, "Al251": 1.966, "Al246": 2.024, "Ti26": 2.103}, "bader_charge": -1.67, "O 1s shift, eV": {"r²SCAN": -0.9, "LAK": -0.94, "PBEsol": -0.78}, "parts_of_PBEsol's_shift_eV": {"initial_state": -0.1, "final_state": -0.68}, "O 1s binding energy from the Fermi level, eV": {"r²SCAN": 531.85, "LAK": 531.91, "PBEsol": 531.81}, "its_gain_of_electrons_with_the_hole_in_r²SCAN": 0.0}], "agreement_of_the_functionals_on_those_shifts": {"margin": 0.1, "all methods": {"on_each_atom's_sign": {"agree": 3, "disagree": 0, "too_close_to_tell": 2}, "on_each_pair's_order": {"agree": 9, "disagree": 0, "too_close_to_tell": 1}}, "LAK against r²SCAN": {"on_each_atom's_sign": {"agree": 3, "disagree": 0, "too_close_to_tell": 2}, "on_each_pair's_order": {"agree": 9, "disagree": 0, "too_close_to_tell": 1}, "mean_difference": -0.014, "mean_absolute_difference_as_percent_of_the_mean_size": 2.9, "mean_absolute_difference_in_changes_between_atoms_as_percent_of_their_mean_size": 2.6}, "PBEsol against r²SCAN": {"on_each_atom's_sign": {"agree": 4, "disagree": 0, "too_close_to_tell": 1}, "on_each_pair's_order": {"agree": 10, "disagree": 0}, "mean_difference": 0.048, "mean_absolute_difference_as_percent_of_the_mean_size": 9.1, "mean_absolute_difference_in_changes_between_atoms_as_percent_of_their_mean_size": 9.1}}, "PBEsol's initial-state shifts of all the O atoms, with no hole": [{"layer": "amorphous Al₂O₃", "bonded_to": "two Al", "atoms": 2, "mean_eV": -0.85, "range_eV": [-0.97, -0.73]}, {"layer": "amorphous Al₂O₃", "bonded_to": "three Al", "atoms": 67, "mean_eV": 0.18, "range_eV": [-0.79, 1.42]}, {"layer": "amorphous Al₂O₃", "bonded_to": "four Al", "atoms": 8, "mean_eV": 0.29, "range_eV": [-0.16, 0.84]}, {"layer": "amorphous Al₂O₃", "bonded_to": "three Al and one Ti", "atoms": 17, "mean_eV": 0.15, "range_eV": [-0.28, 0.69]}, {"layer": "amorphous Al₂O₃", "bonded_to": "two Al and one Ti", "atoms": 8, "mean_eV": -0.67, "range_eV": [-0.96, -0.14]}], "median minutes for one hole on 32 CPUs, with each functional starting from the last one's orbitals": {"PBEsol": 9.5, "r²SCAN": 5.3, "LAK": 5.5}, "run_times": ["single points of the ground state in VASP, in PBEsol, then r²SCAN, then LAK (300 atoms): 1,849 s on 32 vCPUs (Intel Xeon).", "single points with a core hole in VASP, in PBEsol, then r²SCAN, then LAK, 6 runs (300 atoms): 861 to 1,571 s each on 32 vCPUs (AMD EPYC, Intel Xeon)."]}